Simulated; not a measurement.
{"material": "amorphous SiO₂/largely crystalline HfO₂ with an oxide layer of 50% Nb and 50% Zr", "family": "dipole layers between amorphous silica and largely crystalline hafnia", "design": {"dopant": "Nb", "codopant": "Zr", "share": 50}, "added_cations_1e14_per_cm2": {"Nb": 3.63, "Zr": 3.63}, "method": "Learned potentials made this structure. NEP89 quenched the two films, and PET-MAD relaxed them, and then, with every mass set to 25 u, melted the middle of the stack at 5000 K, held it at 3200 K for 4.5 ps, cooled it to 1400 K in 9 ps and then to 100 K, and relaxed it. r²SCAN at 500 eV (PAW, Γ point, dipole correction) then relaxed it for up to 12 steps, towards 0.12 eV/Å. Atoms tagged 0 stayed where the potentials put them, and those tagged 2 moved as one body. The undoped stacks' and crystalline oxides' values were calculated beforehand in the DFT code, with the same PAW files. A threshold shift is the vacuum step of a blank, which is the same stack with a layer of HfO₂, less this stack's.", "check_against_measurements": "This method missed its check: for six elements, differences between mean shifts were 0.32 V off, where 0.25 was allowed and predicting no change gives 0.44. That supports a large change's direction, and not its size. The other quantities are unchecked. No measured shift was compared for Nb. No measured shift was compared for Zr.", "limits": "There is no silicon channel, gate metal or fixed charge, and the layer was put at the interface by hand. The potentials have no explicit long-range electrostatics. PET-MAD's energies favour large dipoles more than r²SCAN's do, so it probably exaggerates differences between layers. The slab's free faces can set its gap. The melt's height is fixed by an assumed volume for each oxide, which the added thickness mostly repeats.", "note": "This is one small glass. Its step scatters from glass to glass by 0.6 to 1.2 V, depending on the layer, so only the mean of many is a prediction. A state's shares are as the DFT code divides it among the atoms, and another division would give other shares.", "zero_of_the_shifts": "The blank only adds HfO₂ to HfO₂, which should shift nothing, yet its vacuum step lies 0.26 ± 0.05 V from that of the stack with no layer, for an unknown cause. So the zero of these shifts is unsure by about that much, and those from the blank were mostly more negative than the measured ones. This layer's mean shift is negative from the blank and positive from the stack with no layer, so the calculation doesn't show which way it moves a threshold.", "threshold_shift_of_all_cells_V": {"mean": -0.132, "standard_error": 0.067, "cells": 126, "mean_from_the_stack_with_no_layer": 0.133}, "r2SCAN": {"vacuum_step_hafnia_less_silica_eV": -2.332, "slab_gap_eV": 3.29, "highest_filled_state_shares": {"O": 0.95, "Si": 0.03, "Hf": 0.0, "Zr": 0.01, "Nb": 0.01}, "lowest_empty_state_shares": {"O": 0.31, "Si": 0.0, "Hf": 0.04, "Zr": 0.05, "Nb": 0.59}, "threshold_shift_V": 0.502, "largest_force_left_eV_per_angstrom": 0.101, "dopants": {"Nb": {"effective_coordination_number": 4.93, "oxygen_bond_angstrom": 1.936, "share_of_its_oxygens_on_Si": 0.26, "share_of_its_oxygens_on_Hf": 0.53}, "Zr": {"effective_coordination_number": 4.95, "oxygen_bond_angstrom": 2.073, "share_of_its_oxygens_on_Si": 0.41, "share_of_its_oxygens_on_Hf": 0.55}}, "Si_O_Si_bridges": 39, "oxygens_on_one_Si": 18, "O_O_bonds": 0}, "structure_from_the_learned_potentials": {"cell_angstrom": [10.5, 10.5, 29.0], "elements": "O O Si O O Si O O O O Si Si O Si O O Si Si Si O Si O O O Si Si O O O O Si Si O O O O Si O O O O O Si O Si Si O Si O O O O Si O O O O O O O O Si O Si Si Si O O Si O O O O O Hf O O O O O O Hf Hf Hf Hf O Hf Hf O O O O O O O Hf O Hf O O O O O O Hf O Hf Hf O O Hf O Hf O O O O O Hf Hf Hf O O Hf O O O Hf O O O Hf Hf O O Hf O O O O Hf Hf O O Zr Nb Nb O O O Zr Zr O O O O O O O O Zr O Nb O O Nb O O O O", "tags": "10011100110111100111001010010100011010000001010000110001011001111111010121122121211112211111222221211221122211222122111111112222111221221211222211111111111111111111111111", "positions_angstrom": [[2.13, 7.024, 9.933], [4.109, 6.675, 7.199], [1.584, 4.051, 7.722], [1.232, 0.617, 12.184], [4.695, 5.656, 10.953], [1.646, 5.563, 10.464], [2.352, 7.379, 5.445], [8.678, 5.124, 7.339], [4.406, 2.66, 12.1], [8.907, 3.599, 9.476], [1.629, 8.667, 6.166], [9.738, 4.047, 10.826], [2.059, 1.403, 9.687], [1.748, 8.476, 9.382], [9.326, 9.381, 12.081], [1.655, 8.47, 7.792], [7.398, 9.168, 8.255], [6.808, 1.162, 13.3], [9.504, 9.684, 10.481], [3.974, 4.472, 14.455], [3.836, 0.393, 6.024], [2.869, 3.189, 7.254], [9.415, 2.508, 15.305], [0.127, 3.354, 7.558], [2.789, 7.641, 16.283], [7.943, 5.652, 5.975], [7.91, 9.407, 5.155], [0.265, 8.807, 9.963], [6.96, 10.434, 7.335], [2.852, 0.267, 14.358], [5.672, 6.67, 7.618], [6.789, 10.482, 5.714], [5.194, 10.15, 5.474], [2.961, 9.547, 9.65], [8.009, 0.367, 13.994], [5.534, 3.272, 6.38], [1.427, 0.911, 13.768], [0.074, 8.82, 5.678], [6.182, 8.06, 8.314], [6.534, 6.389, 6.287], [7.602, 4.289, 5.102], [2.514, 9.981, 5.772], [3.943, 3.288, 6.024], [4.693, 1.08, 10.02], [9.007, 8.393, 5.881], [8.801, 8.407, 13.25], [3.984, 0.674, 7.629], [2.973, 6.073, 6.193], [8.116, 2.613, 7.005], [3.692, 1.853, 5.27], [0.013, 5.462, 10.581], [1.95, 4.451, 9.289], [9.042, 3.619, 7.853], [3.614, 4.779, 5.37], [7.008, 1.477, 5.069], [1.262, 7.545, 15.794], [8.846, 6.849, 5.328], [2.297, 5.446, 11.958], [0.385, 2.929, 11.139], [8.65, 8.45, 7.479], [5.913, 5.393, 8.586], [3.403, 0.558, 9.197], [9.994, 0.708, 10.249], [0.845, 1.428, 10.796], [5.456, 2.128, 10.987], [5.934, 5.046, 10.15], [0.366, 0.345, 14.862], [6.016, 3.428, 10.209], [7.038, 2.917, 5.839], [8.068, 9.495, 9.705], [1.665, 5.462, 6.944], [6.727, 1.35, 11.685], [0.4, 5.984, 23.924], [8.89, 9.454, 17.333], [1.36, 4.132, 20.174], [8.04, 7.726, 21.915], [5.32, 0.73, 22.11], [1.751, 0.22, 18.411], [8.085, 2.474, 23.87], [3.793, 9.408, 20.278], [0.395, 2.484, 23.929], [2.56, 7.038, 19.676], [9.622, 8.015, 18.766], [9.046, 0.336, 15.777], [3.832, 2.524, 13.955], [0.393, 9.487, 23.931], [6.793, 4.225, 23.497], [4.645, 5.372, 16.221], [9.665, 6.975, 13.261], [6.516, 2.825, 18.882], [5.324, 0.586, 13.694], [1.708, 2.424, 16.735], [8.041, 4.223, 21.912], [8.085, 9.471, 23.876], [5.32, 4.23, 22.107], [1.542, 7.736, 23.501], [0.07, 0.732, 22.113], [2.789, 0.689, 16.655], [2.79, 7.741, 21.914], [6.132, 3.801, 16.101], [9.694, 9.619, 20.096], [8.04, 0.722, 21.917], [5.32, 7.733, 22.109], [2.873, 4.92, 19.286], [7.33, 8.059, 16.627], [0.068, 7.735, 22.115], [4.205, 2.481, 22.396], [6.791, 7.726, 23.5], [7.363, 7.79, 12.85], [7.126, 8.106, 18.726], [1.54, 0.735, 23.505], [8.09, 5.97, 23.87], [9.456, 2.48, 22.399], [4.148, 2.501, 20.323], [5.644, 2.478, 23.924], [2.836, 9.486, 23.875], [1.442, 2.052, 20.1], [8.353, 5.282, 14.666], [4.832, 4.238, 19.559], [6.79, 6.999, 20.23], [10.391, 0.912, 19.384], [9.846, 1.44, 17.566], [1.118, 6.057, 20.6], [3.161, 0.716, 19.807], [2.791, 4.233, 21.911], [2.841, 5.985, 23.865], [2.838, 2.488, 23.873], [9.458, 5.979, 22.398], [4.296, 1.855, 15.845], [0.419, 4.819, 15.782], [4.646, 6.265, 20.304], [9.454, 9.482, 22.402], [6.789, 0.725, 23.502], [6.05, 9.078, 15.56], [5.647, 5.979, 23.921], [4.208, 5.982, 22.393], [4.306, 0.954, 18.081], [0.07, 4.23, 22.113], [9.29, 2.502, 20.217], [3.756, 6.979, 15.123], [1.545, 4.233, 23.499], [4.203, 9.482, 22.4], [5.643, 9.478, 23.928], [2.791, 0.739, 21.918], [4.506, 9.289, 14.345], [7.837, 3.62, 15.268], [7.732, 5.861, 12.598], [6.912, 2.697, 13.898], [6.672, 5.185, 19.454], [1.054, 7.909, 18.713], [8.38, 4.064, 19.19], [4.036, 6.032, 12.783], [3.266, 9.207, 16.305], [1.861, 2.476, 13.877], [6.094, 5.446, 13.23], [4.262, 8.042, 12.871], [4.422, 3.926, 17.672], [7.173, 1.377, 16.499], [8.846, 6.294, 19.967], [9.108, 6.904, 17.023], [10.104, 6.608, 15.29], [6.216, 6.436, 16.551], [5.719, 2.192, 17.259], [3.303, 6.771, 17.569], [0.064, 4.13, 18.593], [0.089, 3.303, 16.794], [8.813, 4.268, 12.139], [8.514, 3.92, 17.204], [8.89, 8.66, 14.9], [7.251, 5.808, 10.776]]}, "structure_after_r2SCAN": {"cell_angstrom": [10.5, 10.5, 29.0], "elements": "O O Si O O Si O O O O Si Si O Si O O Si Si Si O Si O O O Si Si O O O O Si Si O O O O Si O O O O O Si O Si Si O Si O O O O Si O O O O O O O O Si O Si Si Si O O Si O O O O O Hf O O O O O O Hf Hf Hf Hf O Hf Hf O O O O O O O Hf O Hf O O O O O O Hf O Hf Hf O O Hf O Hf O O O O O Hf Hf Hf O O Hf O O O Hf O O O Hf Hf O O Hf O O O O Hf Hf O O Zr Nb Nb O O O Zr Zr O O O O O O O O Zr O Nb O O Nb O O O O", "tags": "10011100110111100111001010010100011010000001010000110001011001111111010121122121211112211111222221211221122211222122111111112222111221221211222211111111111111111111111111", "positions_angstrom": [[2.114, 6.985, 9.927], [4.109, 6.675, 7.199], [1.584, 4.051, 7.722], [1.148, 0.525, 12.048], [4.644, 5.423, 10.919], [1.6, 5.528, 10.432], [2.352, 7.379, 5.445], [8.678, 5.124, 7.339], [4.455, 2.559, 11.956], [8.872, 3.561, 9.467], [1.629, 8.667, 6.166], [9.71, 4.009, 10.799], [2.075, 1.39, 9.636], [1.737, 8.436, 9.374], [9.341, 9.364, 12.011], [1.655, 8.47, 7.792], [7.398, 9.168, 8.255], [6.817, 1.033, 13.138], [9.506, 9.663, 10.412], [3.93, 4.283, 14.286], [3.836, 0.393, 6.024], [2.869, 3.189, 7.254], [9.328, 2.372, 15.109], [0.127, 3.354, 7.558], [2.777, 7.468, 16.068], [7.943, 5.652, 5.975], [7.91, 9.407, 5.155], [0.25, 8.75, 9.941], [6.96, 10.434, 7.335], [2.826, 0.09, 14.101], [5.672, 6.67, 7.618], [6.789, 10.482, 5.714], [5.194, 10.15, 5.474], [2.936, 9.51, 9.667], [8.001, 0.224, 13.844], [5.534, 3.272, 6.38], [1.391, 0.772, 13.622], [0.074, 8.82, 5.678], [6.182, 8.06, 8.314], [6.534, 6.389, 6.287], [7.602, 4.289, 5.102], [2.514, 9.981, 5.772], [3.943, 3.288, 6.024], [4.719, 0.926, 9.978], [9.007, 8.393, 5.881], [8.765, 8.374, 13.131], [3.984, 0.674, 7.629], [2.973, 6.073, 6.193], [8.116, 2.613, 7.005], [3.692, 1.853, 5.27], [-0.031, 5.426, 10.527], [1.946, 4.417, 9.286], [9.042, 3.619, 7.853], [3.614, 4.779, 5.37], [7.008, 1.477, 5.069], [1.254, 7.378, 15.572], [8.846, 6.849, 5.328], [2.218, 5.374, 11.93], [0.356, 2.882, 11.09], [8.65, 8.45, 7.479], [5.913, 5.393, 8.586], [3.396, 0.498, 9.169], [9.987, 0.677, 10.096], [0.817, 1.398, 10.686], [5.508, 2.013, 10.853], [5.91, 4.917, 10.095], [0.416, 0.228, 14.825], [6.051, 3.304, 10.058], [7.038, 2.917, 5.839], [8.047, 9.473, 9.708], [1.665, 5.462, 6.944], [6.787, 1.232, 11.529], [0.194, 5.722, 23.668], [8.826, 9.29, 17.235], [1.21, 3.894, 19.925], [7.834, 7.463, 21.659], [5.113, 0.468, 21.854], [1.569, -0.022, 18.146], [7.878, 2.212, 23.614], [3.576, 9.133, 20.014], [0.188, 2.222, 23.673], [2.416, 6.812, 19.434], [9.516, 7.761, 18.6], [8.988, 0.167, 15.656], [3.816, 2.347, 13.769], [0.186, 9.225, 23.675], [6.586, 3.963, 23.241], [4.624, 5.169, 16.016], [9.606, 6.919, 13.104], [6.345, 2.578, 18.682], [5.331, 0.468, 13.525], [1.629, 2.294, 16.644], [7.834, 3.961, 21.656], [7.878, 9.208, 23.62], [5.113, 3.968, 21.851], [1.336, 7.473, 23.246], [-0.137, 0.47, 21.857], [2.618, 0.496, 16.402], [2.584, 7.479, 21.659], [6.059, 3.548, 15.887], [9.544, 9.36, 19.914], [7.834, 0.46, 21.661], [5.113, 7.471, 21.853], [2.702, 4.673, 19.009], [7.26, 7.882, 16.457], [-0.139, 7.473, 21.859], [3.998, 2.218, 22.14], [6.584, 7.463, 23.244], [7.318, 7.775, 12.742], [7.006, 7.89, 18.535], [1.334, 0.473, 23.249], [7.883, 5.707, 23.614], [9.249, 2.217, 22.143], [3.944, 2.255, 20.076], [5.437, 2.216, 23.668], [2.629, 9.224, 23.619], [1.245, 1.801, 19.852], [8.32, 5.225, 14.548], [4.655, 3.985, 19.315], [6.611, 6.743, 19.983], [10.213, 0.653, 19.141], [9.72, 1.292, 17.35], [0.958, 5.817, 20.342], [2.974, 0.462, 19.537], [2.584, 3.971, 21.655], [2.634, 5.723, 23.609], [2.632, 2.226, 23.617], [9.251, 5.717, 22.142], [4.18, 1.631, 15.65], [0.345, 4.669, 15.616], [4.467, 6.007, 20.066], [9.247, 9.22, 22.146], [6.583, 0.463, 23.246], [6.011, 8.902, 15.382], [5.44, 5.716, 23.665], [4.001, 5.72, 22.137], [4.137, 0.727, 17.856], [-0.137, 3.968, 21.857], [9.1, 2.231, 19.973], [3.747, 6.785, 14.929], [1.339, 3.97, 23.244], [3.997, 9.22, 22.144], [5.436, 9.216, 23.672], [2.584, 0.477, 21.662], [4.495, 9.158, 14.132], [7.792, 3.53, 15.073], [7.69, 5.831, 12.538], [6.911, 2.573, 13.708], [6.49, 4.952, 19.177], [0.939, 7.711, 18.483], [8.206, 3.82, 18.981], [3.986, 5.905, 12.709], [3.228, 9.037, 16.062], [1.837, 2.327, 13.773], [6.068, 5.415, 13.241], [4.231, 7.917, 12.688], [4.314, 3.715, 17.424], [7.065, 1.09, 16.346], [8.67, 6.013, 19.773], [9.058, 6.746, 16.833], [10.072, 6.477, 15.109], [6.196, 6.235, 16.366], [5.604, 1.937, 17.036], [3.253, 6.605, 17.368], [-0.126, 3.94, 18.393], [0.009, 3.143, 16.601], [8.806, 4.23, 12.127], [8.373, 3.736, 16.995], [8.88, 8.562, 14.789], [7.203, 5.693, 10.748]]}, "run_times": ["melt and quench of 2 cells with the learned potential PET-MAD, 64 runs (170 atoms): 2,002 to 7,638 s each on 4 vCPUs (AMD EPYC, Intel Xeon).", "r²SCAN relaxation, 128 runs (170 atoms): 120 to 1,322 s each on 16 vCPUs (AMD EPYC, Intel Xeon).", "HSE06 single point, 4 runs (170 atoms): 693 to 792 s each on 16 vCPUs (AMD EPYC)."]}